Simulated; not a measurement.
{"formula": "FeVO4", "space_group": "Cmcm", "property": "effective masses", "method": {"name": "r²SCAN+U without spin–orbit coupling or phonons, as the bare bands' conductivity masses, averaged over each edge's carriers at 300 K", "program": "The DFT code and BoltzTraP2 26.3.1", "known_error": "We have no test on magnets or on bands as narrow as its electrons', whose masses depend strongly on the functional and the U, and whose real carriers often hop as small polarons."}, "notes": ["A carrier's mass is the harmonic mean over directions.", "The distance to the next band is the least at one k-point, among the states within 0.1 eV of the edge.", "The moments are held in their order, which a real crystal may have lost at 300 K. Another order, even of nearly the same energy, can halve or double a heavy mass.", "These masses can depend strongly on the U, and with the same U two codes differed by a quarter in one of our tests. Real carriers in such a crystal may hop as small polarons, which are left out.", "The remaining notes are on the crystal's structure and ground state.", "In our tests on oxides, the gap in r²SCAN with a U missed measured ones by 0.5 eV on average, and was about as often too wide as too narrow.", "r²SCAN+U can choose the wrong magnetic order, or give one to a crystal that really has none."], "values": {"electron_mass_mₑ": 3.1, "electron_masses_by_direction_mₑ": {"along a": 2.0, "along b": 3.4, "along c": 5.2}, "electron_density_of_states_mass_mₑ": 4.3, "effective_density_of_conduction_states_at_300_K_per_cm3": 2.3e+20, "distance_to_the_next_conduction_band_of_its_spin_eV": 0.0, "hole_mass_mₑ": 2.1, "hole_masses_by_direction_mₑ": {"along a": 1.5, "along c": 2.6, "along b": 2.8}, "hole_density_of_states_mass_mₑ": 2.1, "effective_density_of_valence_states_at_300_K_per_cm3": 7.7e+19, "distance_to_the_next_valence_band_of_its_spin_eV": 0.1}, "structure": {"cell": {"a": 5.606, "b": 8.256, "c": 6.191}, "sites": [["Fe", "4a", 0, 0, 0], ["V", "4c", 0, 0.3573, 0.25], ["O", "8f", 0, 0.2382, 0.0341], ["O", "8g", 0.2363, 0.977, 0.25]], "relaxed_in": "r²SCAN+U (U = 2.5 eV on Fe and 1 eV on V)", "starting_structure": "a measured one from the Crystallography Open Database"}, "ground_state": {"method": "r²SCAN+U", "program": "dft", "energy_above_hull_meV_per_atom": 4, "magnetic_order": "antiferromagnetic"}, "notes_on_the_results": {"notes": ["The magnetic cell is twice as large as the crystal's primitive cell. That folds the bands, so the next band can be the same one, brought from another wavevector."]}, "run_times": {"this_property": ["r²SCAN+U single point with band energies, 5 runs (24 atoms, 144 k-points, spin-polarised): from 26 s (bands at 45 k-points) to 3.2 min (bands at 320 k-points) on 16 vCPUs, summing to 7.2 min.", "BoltzTraP2, band interpolation and Boltzmann transport (24 atoms, 24 bands, 493 irreducible k-points): 8 s on 4 vCPUs (AMD EPYC).", "Together these used 1.9 vCPU-hours."]}}